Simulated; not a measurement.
{"formula": "Au2SnTe3", "space_group": "Imm2", "property": "optical response and colour of a metal", "method": {"name": "r²SCAN+rVV10", "program": "dft", "known_error": "In our tests on 21 metals, its reflectance near 633 nm missed the measured one by 4 percentage points in the median, but by 19 to 28 in copper, TiN and AuAl₂, and in an earlier test by 38 in VN."}, "notes": ["The spectrum is that of independent particles, without local fields or spin–orbit coupling. The free electrons' damping isn't calculated, but taken as 0.1 eV. The transitions between bands are smeared by 0.1 eV, and their lifetimes, which would smooth peaks and dips, are left out.", "A reflectance is a flat surface's at normal incidence, and the colour is that of its mirror reflection in daylight. They and ε are means over polarisations. The film is free-standing and has that mean ε, and the sunlight is AM1.5G. The sphere is far smaller than the wavelength, and a value for a range is a mean over photon energy. The dip is the lowest clear local minimum from 390 to 750 nm, and its place is only rough.", "r²SCAN+rVV10 puts the filled d bands of Au too high, so any transitions from them begin too low, in a true metal by some tenths of an eV.", "The lowest plasmon is taken as the first energy at which ε₁ rises through zero with an ε₂ under 2, or under 5 if that zero is sharp. The strongest peak of energy loss can lie far higher. Over 8 eV ε₁ often grazes zero, so the plasmon can be many eV wide, and another zero could have counted. Its energy hasn't been tested against measurement."], "values": {"unscreened_plasma_energy_of_free_electrons_eV": 1.53, "least_unscreened_plasma_energy_over_polarisations_eV": 1.18, "polarisation_of_plasmon_and_onset": "along a", "lowest_plasmon_eV": 12.75, "interband_onset_eV": null, "reflectance_percent": {"450 nm": 36, "550 nm": 34, "633 nm": 34, "650 nm": 34}, "permittivity_at_633_nm": {"ε1": 7.4, "ε2": 8.2}, "dip_in_reflectance": {"wavelength_nm": 650, "reflectance_percent": 34}, "interband_ε2": {"0.5 eV": 18, "0.75 eV": 15, "1 eV": 15, "1.25 eV": 13, "1.5 eV": 9.9, "2 eV": 8.3, "3 eV": 11, "5 eV": 6.8}, "colour_CIELAB": {"L*": 65, "a*": 0, "b*": -3, "C*": 3}, "sunlight_absorbed_by_an_opaque_piece_percent": 62, "daylight_through_a_10_nm_film_percent": 42, "width_of_hyperbolic_range_eV": 0.0, "absorption_of_a_small_sphere_in_water_um2_per_um3": {"400 to 700 nm": 12, "700 to 1350 nm": 6.8}, "mean_interband_ε2_from_800_to_2500_nm": 14}, "structure": {"cell": {"a": 4.593, "b": 13.388, "c": 6.247}, "sites": [["Au", "4d", 0, 0.3335, 0], ["Sn", "2a", 0, 0, 0.0354], ["Te", "2b", 0, 0.5, 0.257], ["Te", "4d", 0, 0.1751, 0.2783]], "relaxed_in": "r²SCAN+rVV10", "starting_structure": "a guess, made by putting other elements into a structure that a learned potential had relaxed, and scaling its cell"}, "ground_state": {"method": "r²SCAN+rVV10", "program": "dft", "energy_above_hull_meV_per_atom": 109, "magnetic_order": "none"}, "notes_on_the_results": {"notes": ["The free electrons' plasma energy is 1.53 eV (1.8 along a, 1.2 along b and 1.5 along c). The plasmon is given for light polarised along a, where the crystal conducts best. That polarisation's ε₁ first rises through zero at 0.51 eV, but with an ε₂ of 21 that is too damped to count as a plasmon. The lowest zero that is sharp, or has little loss, is the plasmon at 12.75 eV.", "Up to 8 eV, the mean ε₂ of the transitions between bands has local peaks of 13 at 3.8 eV and 7.9 at 5.6 eV. For light polarised along a, the ε₂ of the transitions between bands is already over 1 at 0.3 eV, the lowest energy that is looked at, so no onset is given. A clear window, in which it stays under 1 just above the plasmon, is looked for only where the plasmon lies under 5 eV.", "At 633 nm, depending on the polarisation, it reflects 34% along a, 35% along b and 31% along c, a contrast of 4 points.", "The absorption of a small sphere of it in water has no strong, clear peak between 0.5 and 5 eV, but rises to 67 μm² per μm³ by 5 eV. The sphere's plasmon needs ε₁ near −3.5 and a small ε₂.", "From 3.94 eV to 4.20 eV, ε₁ is negative for one polarisation and positive for another, and that is the widest of several such stretches. But to count as hyperbolic it has to be larger in size than ε₂ in both, and no such range is 0.05 eV wide. Within that stretch it comes nearest at 4.04 eV, where ε is 0.74 + 11i along a, −1.0 + 11i along b and 2.4 + 8.0i along c."]}, "run_times": {"this_property": ["r²SCAN+rVV10 single point with independent-particle optics (6 atoms, 320 k-points, 52 empty bands): 24 min on 4 vCPUs (AMD EPYC)."]}}